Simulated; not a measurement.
{"formula": "BaPdAuAl2", "space_group": "P4/nmm", "property": "electric field gradients and quadrupole couplings", "method": {"name": "r²SCAN", "program": "our DFT code", "known_error": "These runs use's own PAW data, which differ from the ground state's."}, "notes": ["The gradients are for atoms at rest. Vzz is the tensor's principal value of largest size. A coupling is the size of eQVzz/h, for the isotope's tabulated quadrupole moment Q (Stone, IAEA, INDC(NDS)-0833, 2021). A site's number counts its element's sites in the structure's order.", "Spin–orbit coupling is left out, which can move the gradients at and beside Au. In our tests it moved some heavy elements' by next to nothing, and Bi's in Bi₂Se₃ by over half."], "caution": "Some of these results are doubtful; see the notes after them.", "structure": {"origin_choice": 2, "cell": {"a": 4.579, "c": 10.524}, "sites": [["Ba", "2c", 0.25, 0.25, 0.2432], ["Pd", "2a", 0.75, 0.25, 0], ["Au", "2c", 0.25, 0.25, 0.6285], ["Al", "2b", 0.75, 0.25, 0.5], ["Al", "2c", 0.25, 0.25, 0.8945]], "relaxed_in": "r²SCAN", "starting_structure": "a calculated one from the Open Quantum Materials Database"}, "values": {"sites": {"Ba": {"Vzz_1e21_V_per_m2": 0.34, "asymmetry": 0.0, "isotope": "137Ba", "quadrupole_coupling_size_MHz": 1.93, "highest_NQR_line_MHz": 0.963}, "Pd": {"Vzz_1e21_V_per_m2": 10.2, "asymmetry": 0.0, "isotope": "105Pd", "quadrupole_coupling_size_MHz": 163, "highest_NQR_line_MHz": 48.8}, "Au": {"Vzz_1e21_V_per_m2": -1.13, "asymmetry": 0.0, "Vzz_axis": "along c (towards a neighbouring Al)", "isotope": "197Au", "quadrupole_coupling_size_MHz": 14.9, "highest_NQR_line_MHz": 7.45}, "Al1": {"Vzz_1e21_V_per_m2": -0.41, "asymmetry": 0.0, "isotope": "27Al", "quadrupole_coupling_size_MHz": 1.46, "highest_NQR_line_MHz": 0.438}, "Al2": {"Vzz_1e21_V_per_m2": null}}}, "ground_state": {"method": "r²SCAN", "program": "our DFT code", "energy_above_hull_meV_per_atom": 102, "magnetic_order": "none"}, "notes_on_the_results": {"notes": ["In 10²¹ V/m², Vzz comes out as −0.04 (asymmetry 0.00) at Al2. That isn't given as a value, since it changes much with the k-points.", "At Au, a coarser mesh of k-points changes the gradient by 7%.", "By Löwdin's projections in our DFT code, Au's d orbitals hold 9.57 electrons, and dxy + dx²−y² − (dxz + dyz)/2 − dz² is −0.02, with z along the axis of Vzz. These counts move charge from anions to cations, so they compare only between sites with like neighbours, and to about 0.03 electron. A positive imbalance makes Vzz more positive, but uneven p orbitals, which aren't counted, often outweigh it.", "The gradient at Pd is what is left of large parts that cancel. In our repeats of gradients over 0.3 × 10²¹ V/m² that passed our other checks, our DFT code's and VASP's sizes differed by over a quarter at 3 of 36 sites of Pd.", "The gradient at Au is less sure than the known error says. Those of linear gold(I) were 11 to 38% too small, and those of square-planar gold(III) up to 1.9 mm/s off, most of all where the measured one is near zero.", "At Ba, Pd and Al1, a coarser mesh of k-points may change the gradient by up to a quarter, or by 0.04 × 10²¹ V/m² where it is small."]}, "run_times": {"this_property": ["Our DFT code, r²SCAN single point with electric field gradients (10 atoms, 1,800 k-points): 86 s on 4 vCPUs (Intel Xeon).", "Our DFT code, r²SCAN single point with electric field gradients on a coarser k-mesh as a check (10 atoms, 800 k-points): 20 s on 4 vCPUs (Intel Xeon).", "Our DFT code, r²SCAN single point (10 atoms, 384 k-points): 12 s on 4 vCPUs (AMD EPYC).", "Together these used 7.9 vCPU-minutes."]}}